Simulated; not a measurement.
{"material": "amorphous Si₀.₈Dy₀.₂O₁.₉ on 4H-SiC", "family": "amorphous insulators on GaN and silicon carbide", "design": {"channel": "4H-SiC", "host": "Si", "guest": "Dy", "share": 0.2, "nitrogen": 0}, "what": "one periodic stack of amorphous Si₀.₈Dy₀.₂O₁.₉ and 4H-SiC(0001), with two interfaces", "formula": "Dy8C120H24O88Si152", "method": "Quenched from the melt with the learned potential PET-MAD, and partly relaxed in r²SCAN (our DFT code) with the channel's inner planes held. The barriers use this stack's line-up, HSE06 edges for the channel, and dielectric-dependent PBE0 edges for the vibrating glass. The channel is two mirrored halves, whose backs are capped with hydrogen and face each other across a gap.", "check_against_measurements": {"summary": "Barriers for holes were compared with 18 photoemission values from three groups, mostly of simple oxides on GaN. A change of insulator within one group's values was 0.63 eV off, against 1.03 eV for predicting no change, but among the metal oxides alone it was hardly better than predicting no change. Barriers for electrons failed the same check (1.6 eV off, no better than no change), and oxynitrides, the interface's own dipole and the other properties are unchecked.", "properties": {"barrier for holes": {"bar": "missed, with an error in a change of 0.63 eV, where 0.5 was allowed and predicting no change gives 1.03", "least_change_taken_as_resolved": "0.65 eV"}}, "failed": {"barrier for electrons": "an error in a change of 1.63 eV, against a bar of 0.50 and 1.60 for predicting no change"}}, "known_limit": "Against 12 measured cases on GaN and SiC, ten of this method's conduction edges were within about 0.8 eV, as often high as low. MgO's was about 3 eV too low, and that of an oxide of Al and Ti 1.5 eV too high. So a change in the barrier for electrons between insulators was no better than predicting none. Where our DFT code holds a lanthanide's 4f shell in the core, it uses pslibrary's PAW files with an added f projector. That projector was set by agreement with VASP, so a repeat in VASP isn't wholly independent.", "caveats": ["The learned potential treated Dy as Y. DFT has Dy with its 4f shell in the core, so the edges leave out any 4f levels.", "By our own rule, a cell is partly crystallised if its cations' strongest Bragg peak is over half a perfect crystal's. Glassy ones have 0.15 to 0.4 of it, and some lie between.", "The hybrid's gaps of these glasses can miss those of real films by about 2 eV either way. Silica's is 9.9 eV against a measured 8.9 (Afanas'ev and Stesmans, 2000), and MgO's barriers on GaN are 2.3 eV for holes and 0.1 for electrons, against a measured 1.2 and 2.8 (Supardan and colleagues, 2019)."], "against_photoemission": "This very pair wasn't compared. In the check's SiO₂ on 4H-SiC, the insulator's conduction edge over the channel's valence edge is 0.13 eV above one group's measured value, and the barrier for holes is 0.88 eV above one group's measured value. This design may miss by another amount.", "quench_ps": 13.8, "partly_crystallised": false, "strongest_bragg_peak_of_the_cations": 0.286, "barriers_ev": {"electrons": 2.338, "holes": 2.794}, "r2scan_gap_at_one_k_point_ev": 2.909, "largest_force_left_ev_angstrom": 0.045, "structure_from_learned_potential": {"lattice_angstrom": [[9.228, 5.328, 0.0], [-9.228, 5.328, 0.0], [0.0, 0.0, 47.144]], "sites_fractional": [["Si", 0.0013, 0.5083, 0.5815], ["Si", 0.1577, 0.8424, 0.5812], ["Si", 0.9933, 0.0043, 0.5809], ["Si", 0.1629, 0.3418, 0.5832], ["Si", 0.3282, 0.6786, 0.5819], ["Si", 0.3267, 0.1722, 0.5803], ["Si", 0.494, 0.4983, 0.5805], ["Si", 0.6681, 0.8304, 0.5822], ["Si", 0.4959, 0.0114, 0.5823], ["Si", 0.6697, 0.3343, 0.5802], ["Si", 0.8222, 0.6603, 0.5791], ["Si", 0.8288, 0.1648, 0.5813], ["C", 0.1632, 0.6753, 0.5674], ["C", 0.3278, 0.0043, 0.568], ["C", 0.1607, 0.172, 0.5681], ["C", 0.3296, 0.507, 0.569], ["C", 0.5016, 0.8409, 0.5708], ["C", 0.4996, 0.3341, 0.5677], ["C", 0.6584, 0.6644, 0.5667], ["C", 0.8277, 0.9996, 0.5674], ["C", 0.6652, 0.167, 0.5674], ["C", 0.8334, 0.5006, 0.5673], ["C", 0.9898, 0.8346, 0.5679], ["C", 0.9955, 0.3363, 0.5691], ["Si", 0.166, 0.6682, 0.5278], ["Si", 0.3325, 0.0006, 0.5279], ["Si", 0.1654, 0.1679, 0.528], ["Si", 0.3324, 0.5013, 0.5284], ["Si", 0.5007, 0.8349, 0.5289], ["Si", 0.5001, 0.3333, 0.5277], ["Si", 0.6649, 0.6663, 0.5273], ["Si", 0.8321, 0.9996, 0.5277], ["Si", 0.6665, 0.1662, 0.5277], ["Si", 0.8337, 0.4998, 0.5275], ["Si", 0.9983, 0.8337, 0.5278], ["Si", 0.9993, 0.3338, 0.5284], ["C", 0.1667, 0.5, 0.5146], ["C", 0.3333, 0.8333, 0.5146], ["C", 0.1667, 1.0, 0.5146], ["C", 0.3333, 0.3333, 0.5146], ["C", 0.5, 0.6667, 0.5146], ["C", 0.5, 0.1667, 0.5146], ["C", 0.6667, 0.5, 0.5146], ["C", 0.8333, 0.8333, 0.5146], ["C", 0.6667, 1.0, 0.5146], ["C", 0.8333, 0.3333, 0.5146], ["C", 0.0, 0.6667, 0.5146], ["C", 0.0, 0.1667, 0.5146], ["Si", 0.1667, 0.5, 0.4745], ["Si", 0.3333, 0.8333, 0.4745], ["Si", 0.1667, 1.0, 0.4745], ["Si", 0.3333, 0.3333, 0.4745], ["Si", 0.5, 0.6667, 0.4745], ["Si", 0.5, 0.1667, 0.4745], ["Si", 0.6667, 0.5, 0.4745], ["Si", 0.8333, 0.8333, 0.4745], ["Si", 0.6667, 1.0, 0.4745], ["Si", 0.8333, 0.3333, 0.4745], ["Si", 0.0, 0.6667, 0.4745], ["Si", 0.0, 0.1667, 0.4745], ["C", 0.1667, 0.6667, 0.4611], ["C", 0.3333, 0.0, 0.4611], ["C", 0.1667, 0.1667, 0.4611], ["C", 0.3333, 0.5, 0.4611], ["C", 0.5, 0.8333, 0.4611], ["C", 0.5, 0.3333, 0.4611], ["C", 0.6667, 0.6667, 0.4611], ["C", 0.8333, 0.0, 0.4611], ["C", 0.6667, 0.1667, 0.4611], ["C", 0.8333, 0.5, 0.4611], ["C", 0.0, 0.8333, 0.4611], ["C", 0.0, 0.3333, 0.4611], ["Si", 0.1667, 0.6667, 0.4211], ["Si", 0.3333, 0.0, 0.4211], ["Si", 0.1667, 0.1667, 0.4211], ["Si", 0.3333, 0.5, 0.4211], ["Si", 0.5, 0.8333, 0.4211], ["Si", 0.5, 0.3333, 0.4211], ["Si", 0.6667, 0.6667, 0.4211], ["Si", 0.8333, 0.0, 0.4211], ["Si", 0.6667, 0.1667, 0.4211], ["Si", 0.8333, 0.5, 0.4211], ["Si", 0.0, 0.8333, 0.4211], ["Si", 0.0, 0.3333, 0.4211], ["C", 1.0, 0.5, 0.4078], ["C", 0.1667, 0.8333, 0.4078], ["C", 0.0, 0.0, 0.4078], ["C", 0.1667, 0.3333, 0.4078], ["C", 0.3333, 0.6667, 0.4078], ["C", 0.3333, 0.1667, 0.4078], ["C", 0.5, 0.5, 0.4078], ["C", 0.6667, 0.8333, 0.4078], ["C", 0.5, 1.0, 0.4078], ["C", 0.6667, 0.3333, 0.4078], ["C", 0.8333, 0.6667, 0.4078], ["C", 0.8333, 0.1667, 0.4078], ["Si", 1.0, 0.5, 0.3677], ["Si", 0.1667, 0.8333, 0.3677], ["Si", 0.0, 0.0, 0.3677], ["Si", 0.1667, 0.3333, 0.3677], ["Si", 0.3333, 0.6667, 0.3677], ["Si", 0.3333, 0.1667, 0.3677], ["Si", 0.5, 0.5, 0.3677], ["Si", 0.6667, 0.8333, 0.3677], ["Si", 0.5, 1.0, 0.3677], ["Si", 0.6667, 0.3333, 0.3677], ["Si", 0.8333, 0.6667, 0.3677], ["Si", 0.8333, 0.1667, 0.3677], ["C", 0.1667, 0.6667, 0.3543], ["C", 0.3333, 0.0, 0.3543], ["C", 0.1667, 0.1667, 0.3543], ["C", 0.3333, 0.5, 0.3543], ["C", 0.5, 0.8333, 0.3543], ["C", 0.5, 0.3333, 0.3543], ["C", 0.6667, 0.6667, 0.3543], ["C", 0.8333, 0.0, 0.3543], ["C", 0.6667, 0.1667, 0.3543], ["C", 0.8333, 0.5, 0.3543], ["C", 0.0, 0.8333, 0.3543], ["C", 0.0, 0.3333, 0.3543], ["H", 0.1667, 0.6667, 0.3316], ["H", 0.3333, 0.0, 0.3316], ["H", 0.1667, 0.1667, 0.3316], ["H", 0.3333, 0.5, 0.3316], ["H", 0.5, 0.8333, 0.3316], ["H", 0.5, 0.3333, 0.3316], ["H", 0.6667, 0.6667, 0.3316], ["H", 0.8333, 0.0, 0.3316], ["H", 0.6667, 0.1667, 0.3316], ["H", 0.8333, 0.5, 0.3316], ["H", 0.0, 0.8333, 0.3316], ["H", 0.0, 0.3333, 0.3316], ["Si", 0.0006, 0.5015, 0.9972], ["Si", 0.1694, 0.8366, 0.0021], ["Si", 0.0051, 0.0105, 0.9998], ["Si", 0.1763, 0.3445, 0.9988], ["Si", 0.3374, 0.6711, 0.002], ["Si", 0.3384, 0.1691, 0.0003], ["Si", 0.5037, 0.5047, 0.0], ["Si", 0.6693, 0.8376, 0.0003], ["Si", 0.5033, 0.0017, 0.0016], ["Si", 0.6722, 0.3358, 0.9982], ["Si", 0.8408, 0.6752, 0.9982], ["Si", 0.8419, 0.1678, 0.9995], ["C", 0.1672, 0.6674, 0.0129], ["C", 0.3379, 0.0035, 0.0147], ["C", 0.1739, 0.1751, 0.0124], ["C", 0.3384, 0.5051, 0.0145], ["C", 0.5029, 0.8368, 0.0143], ["C", 0.5046, 0.3367, 0.0121], ["C", 0.6715, 0.6705, 0.0123], ["C", 0.8364, 0.0022, 0.0139], ["C", 0.6725, 0.1683, 0.0124], ["C", 0.8367, 0.5053, 0.012], ["C", 0.004, 0.8408, 0.013], ["C", 0.0055, 0.337, 0.0121], ["Si", 0.1659, 0.6659, 0.0533], ["Si", 0.3342, 0.0008, 0.0542], ["Si", 0.168, 0.1685, 0.0531], ["Si", 0.3338, 0.5003, 0.0539], ["Si", 0.5005, 0.834, 0.054], ["Si", 0.501, 0.3341, 0.0529], ["Si", 0.6678, 0.6671, 0.053], ["Si", 0.8338, 0.0005, 0.0535], ["Si", 0.6681, 0.1671, 0.0531], ["Si", 0.8339, 0.5011, 0.0525], ["Si", 1.0, 0.8344, 0.0533], ["Si", 0.001, 0.3341, 0.0527], ["C", 0.1667, 0.5, 0.0666], ["C", 0.3333, 0.8333, 0.0666], ["C", 0.1667, 1.0, 0.0666], ["C", 0.3333, 0.3333, 0.0666], ["C", 0.5, 0.6667, 0.0666], ["C", 0.5, 0.1667, 0.0666], ["C", 0.6667, 0.5, 0.0666], ["C", 0.8333, 0.8333, 0.0666], ["C", 0.6667, 1.0, 0.0666], ["C", 0.8333, 0.3333, 0.0666], ["C", 0.0, 0.6667, 0.0666], ["C", 0.0, 0.1667, 0.0666], ["Si", 0.1667, 0.5, 0.1068], ["Si", 0.3333, 0.8333, 0.1068], ["Si", 0.1667, 1.0, 0.1068], ["Si", 0.3333, 0.3333, 0.1068], ["Si", 0.5, 0.6667, 0.1068], ["Si", 0.5, 0.1667, 0.1068], ["Si", 0.6667, 0.5, 0.1068], ["Si", 0.8333, 0.8333, 0.1068], ["Si", 0.6667, 1.0, 0.1068], ["Si", 0.8333, 0.3333, 0.1068], ["Si", 0.0, 0.6667, 0.1068], ["Si", 0.0, 0.1667, 0.1068], ["C", 0.1667, 0.6667, 0.1202], ["C", 0.3333, 0.0, 0.1202], ["C", 0.1667, 0.1667, 0.1202], ["C", 0.3333, 0.5, 0.1202], ["C", 0.5, 0.8333, 0.1202], ["C", 0.5, 0.3333, 0.1202], ["C", 0.6667, 0.6667, 0.1202], ["C", 0.8333, 0.0, 0.1202], ["C", 0.6667, 0.1667, 0.1202], ["C", 0.8333, 0.5, 0.1202], ["C", 0.0, 0.8333, 0.1202], ["C", 0.0, 0.3333, 0.1202], ["Si", 0.1667, 0.6667, 0.1602], ["Si", 0.3333, 0.0, 0.1602], ["Si", 0.1667, 0.1667, 0.1602], ["Si", 0.3333, 0.5, 0.1602], ["Si", 0.5, 0.8333, 0.1602], ["Si", 0.5, 0.3333, 0.1602], ["Si", 0.6667, 0.6667, 0.1602], ["Si", 0.8333, 0.0, 0.1602], ["Si", 0.6667, 0.1667, 0.1602], ["Si", 0.8333, 0.5, 0.1602], ["Si", 0.0, 0.8333, 0.1602], ["Si", 0.0, 0.3333, 0.1602], ["C", 1.0, 0.5, 0.1735], ["C", 0.1667, 0.8333, 0.1735], ["C", 0.0, 0.0, 0.1735], ["C", 0.1667, 0.3333, 0.1735], ["C", 0.3333, 0.6667, 0.1735], ["C", 0.3333, 0.1667, 0.1735], ["C", 0.5, 0.5, 0.1735], ["C", 0.6667, 0.8333, 0.1735], ["C", 0.5, 1.0, 0.1735], ["C", 0.6667, 0.3333, 0.1735], ["C", 0.8333, 0.6667, 0.1735], ["C", 0.8333, 0.1667, 0.1735], ["Si", 1.0, 0.5, 0.2136], ["Si", 0.1667, 0.8333, 0.2136], ["Si", 0.0, 0.0, 0.2136], ["Si", 0.1667, 0.3333, 0.2136], ["Si", 0.3333, 0.6667, 0.2136], ["Si", 0.3333, 0.1667, 0.2136], ["Si", 0.5, 0.5, 0.2136], ["Si", 0.6667, 0.8333, 0.2136], ["Si", 0.5, 1.0, 0.2136], ["Si", 0.6667, 0.3333, 0.2136], ["Si", 0.8333, 0.6667, 0.2136], ["Si", 0.8333, 0.1667, 0.2136], ["C", 0.1667, 0.6667, 0.227], ["C", 0.3333, 0.0, 0.227], ["C", 0.1667, 0.1667, 0.227], ["C", 0.3333, 0.5, 0.227], ["C", 0.5, 0.8333, 0.227], ["C", 0.5, 0.3333, 0.227], ["C", 0.6667, 0.6667, 0.227], ["C", 0.8333, 0.0, 0.227], ["C", 0.6667, 0.1667, 0.227], ["C", 0.8333, 0.5, 0.227], ["C", 0.0, 0.8333, 0.227], ["C", 0.0, 0.3333, 0.227], ["H", 0.1667, 0.6667, 0.2497], ["H", 0.3333, 0.0, 0.2497], ["H", 0.1667, 0.1667, 0.2497], ["H", 0.3333, 0.5, 0.2497], ["H", 0.5, 0.8333, 0.2497], ["H", 0.5, 0.3333, 0.2497], ["H", 0.6667, 0.6667, 0.2497], ["H", 0.8333, 0.0, 0.2497], ["H", 0.6667, 0.1667, 0.2497], ["H", 0.8333, 0.5, 0.2497], ["H", 0.0, 0.8333, 0.2497], ["H", 0.0, 0.3333, 0.2497], ["Si", 0.2615, 0.9208, 0.7502], ["O", 0.295, 0.8377, 0.7764], ["Si", 0.0687, 0.1303, 0.8882], ["O", 0.3813, 0.3953, 0.8221], ["O", 0.3153, 0.3656, 0.6599], ["O", 0.8083, 0.9808, 0.664], ["Si", 0.7065, 0.2373, 0.6897], ["Si", 0.208, 0.8084, 0.8072], ["O", 0.6747, 0.9123, 0.7646], ["O", 0.7222, 0.3767, 0.9029], ["O", 0.7376, 0.6299, 0.9146], ["O", 0.2987, 0.627, 0.7134], ["O", 0.3293, 0.1433, 0.8414], ["O", 0.7544, 0.0485, 0.9204], ["O", 0.885, 0.559, 0.8149], ["Si", 0.3523, 0.014, 0.8518], ["O", 0.9112, 0.005, 0.8759], ["O", 0.5127, 0.0827, 0.8645], ["Si", 0.086, 0.8561, 0.6482], ["O", 0.1634, 0.2379, 0.8618], ["O", 0.0268, 0.7879, 0.9156], ["Si", 0.7523, 0.9882, 0.6967], ["O", 0.8906, 0.6347, 0.7105], ["O", 0.9938, 0.5196, 0.8605], ["O", 0.4763, 0.9865, 0.9654], ["O", 0.3945, 0.5961, 0.9203], ["O", 0.0369, 0.5016, 0.7327], ["Si", 0.5752, 0.1941, 0.6363], ["Si", 0.4444, 0.2033, 0.7283], ["Si", 0.6659, 0.149, 0.8478], ["O", 0.0243, 0.1873, 0.9172], ["Dy", 0.8576, 0.2687, 0.7935], ["O", 0.4378, 0.5457, 0.7722], ["O", 0.6852, 0.3206, 0.6144], ["Si", 0.8736, 0.7554, 0.9311], ["Si", 0.8434, 0.0019, 0.7559], ["O", 0.3106, 0.7086, 0.6157], ["O", 0.1652, 0.3621, 0.6173], ["Si", 0.7611, 0.9955, 0.887], ["O", 0.5276, 0.6782, 0.8209], ["O", 0.9109, 0.7902, 0.6512], ["O", 0.6155, 0.1292, 0.6632], ["O", 0.1922, 0.017, 0.7623], ["Dy", 0.1124, 0.1262, 0.6966], ["Si", 0.0858, 0.9948, 0.7889], ["O", 0.8255, 0.1434, 0.6164], ["O", 0.1656, 0.0646, 0.9003], ["O", 0.1399, 0.1415, 0.8076], ["O", 0.6105, 0.8415, 0.886], ["O", 0.508, 0.2888, 0.6519], ["O", 0.9925, 0.4918, 0.9632], ["O", 0.1489, 0.794, 0.7302], ["O", 0.9782, 0.0134, 0.6155], ["O", 0.0236, 0.5337, 0.6161], ["Dy", 0.4544, 0.6495, 0.6843], ["O", 0.9156, 0.1707, 0.7614], ["O", 0.9231, 0.6394, 0.7642], ["O", 0.8611, 0.8993, 0.9272], ["O", 0.1428, 0.8685, 0.6147], ["Si", 0.7539, 0.7187, 0.6361], ["O", 0.3515, 0.6678, 0.9669], ["O", 0.7663, 0.5637, 0.863], ["Dy", 0.4597, 0.6022, 0.872], ["O", 0.3169, 0.1926, 0.6146], ["Si", 0.164, 0.6356, 0.636], ["Si", 0.1732, 0.9186, 0.9025], ["O", 0.7702, 0.1308, 0.8696], ["O", 0.4866, 0.5107, 0.9653], ["O", 0.4479, 0.3188, 0.752], ["Si", 0.5036, 0.5365, 0.8029], ["O", 0.8604, 0.6999, 0.9638], ["O", 0.6621, 0.0699, 0.8178], ["O", 0.134, 0.7358, 0.6573], ["O", 0.2548, 0.551, 0.8584], ["O", 0.0334, 0.1986, 0.6555], ["O", 0.6624, 0.8484, 0.9663], ["O", 0.1868, 0.8533, 0.9675], ["O", 0.2224, 0.8942, 0.8713], ["O", 0.4178, 0.0449, 0.739], ["O", 0.1511, 0.9997, 0.6662], ["O", 0.7843, 0.625, 0.6124], ["O", 0.2289, 0.383, 0.7393], ["Si", 0.1173, 0.5162, 0.8397], ["O", 0.6386, 0.6311, 0.6607], ["Si", 0.6758, 0.4913, 0.8929], ["O", 0.3557, 0.9182, 0.825], ["O", 0.6018, 0.2709, 0.7117], ["Si", 0.4041, 0.4435, 0.7439], ["Dy", 0.8298, 0.3304, 0.9353], ["O", 0.2065, 0.3807, 0.9638], ["Si", 0.3297, 0.9928, 0.955], ["O", 0.6935, 0.8119, 0.6167], ["Dy", 0.6948, 0.5063, 0.6918], ["Si", 0.3526, 0.5249, 0.9516], ["Si", 0.162, 0.3696, 0.6548], ["Si", 0.4023, 0.3324, 0.6353], ["O", 0.7464, 0.3659, 0.7745], ["O", 0.5944, 0.857, 0.699], ["O", 0.1684, 0.6512, 0.8163], ["O", 0.9283, 0.9382, 0.7753], ["Si", 0.1648, 0.4716, 0.7199], ["O", 0.2105, 0.5421, 0.6562], ["O", 0.0414, 0.3735, 0.8205], ["O", 0.5035, 0.5226, 0.7158], ["O", 0.4813, 0.4766, 0.6151], ["O", 0.6755, 0.3218, 0.9644], ["O", 0.3397, 0.1421, 0.9654], ["Si", 0.2519, 0.236, 0.8332], ["Dy", 0.5236, 0.8568, 0.7966], ["Si", 0.7937, 0.5246, 0.7855], ["O", 0.8579, 0.1623, 0.9641], ["O", 0.8706, 0.9842, 0.7202], ["Si", 0.9064, 0.0622, 0.9412], ["O", 0.0971, 0.8702, 0.8079], ["O", 0.12, 0.3587, 0.6923], ["Si", 0.9016, 0.0765, 0.6369], ["O", 0.4902, 0.05, 0.616], ["O", 0.0081, 0.0407, 0.966], ["O", 0.512, 0.4445, 0.8853], ["O", 0.8043, 0.393, 0.6766], ["O", 0.7738, 0.1473, 0.7042], ["Dy", 0.5307, 0.8407, 0.9332], ["O", 0.655, 0.544, 0.7945], ["Si", 0.8439, 0.4915, 0.8463], ["O", 0.736, 0.3175, 0.8393], ["O", 0.3198, 0.9584, 0.9214], ["O", 0.3197, 0.1832, 0.7074], ["Si", 0.998, 0.6361, 0.7338]]}, "structure_after_r2scan": {"lattice_angstrom": [[9.228, 5.328, 0.0], [-9.228, 5.328, 0.0], [0.0, 0.0, 47.144]], "sites_fractional": [["Si", 0.0012, 0.504, 0.5815], ["Si", 0.158, 0.8378, 0.581], ["Si", 0.994, 0.0004, 0.5807], ["Si", 0.1633, 0.3375, 0.5832], ["Si", 0.3283, 0.6738, 0.5821], ["Si", 0.3276, 0.1682, 0.5802], ["Si", 0.4947, 0.4947, 0.5805], ["Si", 0.6683, 0.8265, 0.5825], ["Si", 0.4958, 0.0068, 0.5821], ["Si", 0.6699, 0.3306, 0.5804], ["Si", 0.8231, 0.6575, 0.5792], ["Si", 0.8287, 0.1608, 0.5815], ["C", 0.1636, 0.6715, 0.5676], ["C", 0.3278, 0.0006, 0.568], ["C", 0.1616, 0.1687, 0.5682], ["C", 0.3301, 0.5035, 0.5692], ["C", 0.5015, 0.837, 0.571], ["C", 0.5, 0.3311, 0.5677], ["C", 0.659, 0.6613, 0.5669], ["C", 0.8279, 0.9962, 0.5675], ["C", 0.6654, 0.1636, 0.5674], ["C", 0.8336, 0.4975, 0.5674], ["C", 0.9905, 0.8314, 0.5678], ["C", 0.9957, 0.3326, 0.5693], ["Si", 0.166, 0.6676, 0.5279], ["Si", 0.3324, 1.0, 0.5279], ["Si", 0.1654, 0.1673, 0.5281], ["Si", 0.3325, 0.5008, 0.5285], ["Si", 0.5009, 0.8343, 0.5289], ["Si", 0.5004, 0.3328, 0.5278], ["Si", 0.6649, 0.6659, 0.5274], ["Si", 0.8319, 0.9989, 0.5278], ["Si", 0.6666, 0.1657, 0.5277], ["Si", 0.8337, 0.4992, 0.5276], ["Si", 0.9982, 0.833, 0.5278], ["Si", 0.9992, 0.333, 0.5285], ["C", 0.1667, 0.5, 0.5146], ["C", 0.3333, 0.8333, 0.5146], ["C", 0.1667, 1.0, 0.5146], ["C", 0.3333, 0.3333, 0.5146], ["C", 0.5, 0.6667, 0.5146], ["C", 0.5, 0.1667, 0.5146], ["C", 0.6667, 0.5, 0.5146], ["C", 0.8333, 0.8333, 0.5146], ["C", 0.6667, 1.0, 0.5146], ["C", 0.8333, 0.3333, 0.5146], ["C", 0.0, 0.6667, 0.5146], ["C", 0.0, 0.1667, 0.5146], ["Si", 0.1667, 0.5, 0.4745], ["Si", 0.3333, 0.8333, 0.4745], ["Si", 0.1667, 1.0, 0.4745], ["Si", 0.3333, 0.3333, 0.4745], ["Si", 0.5, 0.6667, 0.4745], ["Si", 0.5, 0.1667, 0.4745], ["Si", 0.6667, 0.5, 0.4745], ["Si", 0.8333, 0.8333, 0.4745], ["Si", 0.6667, 1.0, 0.4745], ["Si", 0.8333, 0.3333, 0.4745], ["Si", 0.0, 0.6667, 0.4745], ["Si", 0.0, 0.1667, 0.4745], ["C", 0.1667, 0.6667, 0.4611], ["C", 0.3333, 0.0, 0.4611], ["C", 0.1667, 0.1667, 0.4611], ["C", 0.3333, 0.5, 0.4611], ["C", 0.5, 0.8333, 0.4611], ["C", 0.5, 0.3333, 0.4611], ["C", 0.6667, 0.6667, 0.4611], ["C", 0.8333, 0.0, 0.4611], ["C", 0.6667, 0.1667, 0.4611], ["C", 0.8333, 0.5, 0.4611], ["C", 0.0, 0.8333, 0.4611], ["C", 0.0, 0.3333, 0.4611], ["Si", 0.1667, 0.6667, 0.4211], ["Si", 0.3333, 0.0, 0.4211], ["Si", 0.1667, 0.1667, 0.4211], ["Si", 0.3333, 0.5, 0.4211], ["Si", 0.5, 0.8333, 0.4211], ["Si", 0.5, 0.3333, 0.4211], ["Si", 0.6667, 0.6667, 0.4211], ["Si", 0.8333, 0.0, 0.4211], ["Si", 0.6667, 0.1667, 0.4211], ["Si", 0.8333, 0.5, 0.4211], ["Si", 0.0, 0.8333, 0.4211], ["Si", 0.0, 0.3333, 0.4211], ["C", 1.0, 0.5, 0.4078], ["C", 0.1667, 0.8333, 0.4078], ["C", 0.0, 0.0, 0.4078], ["C", 0.1667, 0.3333, 0.4078], ["C", 0.3333, 0.6667, 0.4078], ["C", 0.3333, 0.1667, 0.4078], ["C", 0.5, 0.5, 0.4078], ["C", 0.6667, 0.8333, 0.4078], ["C", 0.5, 1.0, 0.4078], ["C", 0.6667, 0.3333, 0.4078], ["C", 0.8333, 0.6667, 0.4078], ["C", 0.8333, 0.1667, 0.4078], ["Si", 1.0, 0.5, 0.3677], ["Si", 0.1667, 0.8333, 0.3677], ["Si", 0.0, 0.0, 0.3677], ["Si", 0.1667, 0.3333, 0.3677], ["Si", 0.3333, 0.6667, 0.3677], ["Si", 0.3333, 0.1667, 0.3677], ["Si", 0.5, 0.5, 0.3677], ["Si", 0.6667, 0.8333, 0.3677], ["Si", 0.5, 1.0, 0.3677], ["Si", 0.6667, 0.3333, 0.3677], ["Si", 0.8333, 0.6667, 0.3677], ["Si", 0.8333, 0.1667, 0.3677], ["C", 0.1667, 0.6667, 0.3543], ["C", 0.3333, 0.0, 0.3543], ["C", 0.1667, 0.1667, 0.3543], ["C", 0.3333, 0.5, 0.3543], ["C", 0.5, 0.8333, 0.3543], ["C", 0.5, 0.3333, 0.3543], ["C", 0.6667, 0.6667, 0.3543], ["C", 0.8333, 0.0, 0.3543], ["C", 0.6667, 0.1667, 0.3543], ["C", 0.8333, 0.5, 0.3543], ["C", 0.0, 0.8333, 0.3543], ["C", 0.0, 0.3333, 0.3543], ["H", 0.1667, 0.6667, 0.3316], ["H", 0.3333, 0.0, 0.3316], ["H", 0.1667, 0.1667, 0.3316], ["H", 0.3333, 0.5, 0.3316], ["H", 0.5, 0.8333, 0.3316], ["H", 0.5, 0.3333, 0.3316], ["H", 0.6667, 0.6667, 0.3316], ["H", 0.8333, 0.0, 0.3316], ["H", 0.6667, 0.1667, 0.3316], ["H", 0.8333, 0.5, 0.3316], ["H", 0.0, 0.8333, 0.3316], ["H", 0.0, 0.3333, 0.3316], ["Si", 0.0006, 0.4983, 0.9977], ["Si", 0.1687, 0.8334, 0.0023], ["Si", 0.0038, 0.0046, 0.0002], ["Si", 0.1746, 0.3396, 0.9991], ["Si", 0.3369, 0.6673, 0.0021], ["Si", 0.3381, 0.1654, 0.0001], ["Si", 0.5031, 0.5007, 0.0003], ["Si", 0.6689, 0.8339, 0.0002], ["Si", 0.5031, 0.9982, 0.0019], ["Si", 0.6725, 0.3323, 0.9985], ["Si", 0.8394, 0.6693, 0.9989], ["Si", 0.8411, 0.1626, 0.9993], ["C", 0.1675, 0.6648, 0.013], ["C", 0.3376, 0.0006, 0.0148], ["C", 0.1732, 0.1707, 0.0123], ["C", 0.3374, 0.5014, 0.0146], ["C", 0.5025, 0.8333, 0.0143], ["C", 0.5043, 0.3333, 0.0121], ["C", 0.6708, 0.667, 0.0124], ["C", 0.8359, 0.9983, 0.014], ["C", 0.6725, 0.1648, 0.0124], ["C", 0.8364, 0.5014, 0.0124], ["C", 0.0029, 0.8362, 0.0132], ["C", 0.0042, 0.3331, 0.0122], ["Si", 0.166, 0.6655, 0.0533], ["Si", 0.3342, 0.0004, 0.0541], ["Si", 0.168, 0.1679, 0.053], ["Si", 0.3336, 0.4998, 0.0539], ["Si", 0.5004, 0.8334, 0.0539], ["Si", 0.5009, 0.3334, 0.0529], ["Si", 0.6676, 0.6666, 0.053], ["Si", 0.8335, 0.9997, 0.0535], ["Si", 0.6681, 0.1664, 0.053], ["Si", 0.8337, 0.5002, 0.0526], ["Si", 0.9998, 0.8337, 0.0533], ["Si", 0.0007, 0.3332, 0.0527], ["C", 0.1667, 0.5, 0.0666], ["C", 0.3333, 0.8333, 0.0666], ["C", 0.1667, 1.0, 0.0666], ["C", 0.3333, 0.3333, 0.0666], ["C", 0.5, 0.6667, 0.0666], ["C", 0.5, 0.1667, 0.0666], ["C", 0.6667, 0.5, 0.0666], ["C", 0.8333, 0.8333, 0.0666], ["C", 0.6667, 1.0, 0.0666], ["C", 0.8333, 0.3333, 0.0666], ["C", 0.0, 0.6667, 0.0666], ["C", 0.0, 0.1667, 0.0666], ["Si", 0.1667, 0.5, 0.1068], ["Si", 0.3333, 0.8333, 0.1068], ["Si", 0.1667, 1.0, 0.1068], ["Si", 0.3333, 0.3333, 0.1068], ["Si", 0.5, 0.6667, 0.1068], ["Si", 0.5, 0.1667, 0.1068], ["Si", 0.6667, 0.5, 0.1068], ["Si", 0.8333, 0.8333, 0.1068], ["Si", 0.6667, 1.0, 0.1068], ["Si", 0.8333, 0.3333, 0.1068], ["Si", 0.0, 0.6667, 0.1068], ["Si", 0.0, 0.1667, 0.1068], ["C", 0.1667, 0.6667, 0.1202], ["C", 0.3333, 0.0, 0.1202], ["C", 0.1667, 0.1667, 0.1202], ["C", 0.3333, 0.5, 0.1202], ["C", 0.5, 0.8333, 0.1202], ["C", 0.5, 0.3333, 0.1202], ["C", 0.6667, 0.6667, 0.1202], ["C", 0.8333, 0.0, 0.1202], ["C", 0.6667, 0.1667, 0.1202], ["C", 0.8333, 0.5, 0.1202], ["C", 0.0, 0.8333, 0.1202], ["C", 0.0, 0.3333, 0.1202], ["Si", 0.1667, 0.6667, 0.1602], ["Si", 0.3333, 0.0, 0.1602], ["Si", 0.1667, 0.1667, 0.1602], ["Si", 0.3333, 0.5, 0.1602], ["Si", 0.5, 0.8333, 0.1602], ["Si", 0.5, 0.3333, 0.1602], ["Si", 0.6667, 0.6667, 0.1602], ["Si", 0.8333, 0.0, 0.1602], ["Si", 0.6667, 0.1667, 0.1602], ["Si", 0.8333, 0.5, 0.1602], ["Si", 0.0, 0.8333, 0.1602], ["Si", 0.0, 0.3333, 0.1602], ["C", 1.0, 0.5, 0.1735], ["C", 0.1667, 0.8333, 0.1735], ["C", 0.0, 0.0, 0.1735], ["C", 0.1667, 0.3333, 0.1735], ["C", 0.3333, 0.6667, 0.1735], ["C", 0.3333, 0.1667, 0.1735], ["C", 0.5, 0.5, 0.1735], ["C", 0.6667, 0.8333, 0.1735], ["C", 0.5, 1.0, 0.1735], ["C", 0.6667, 0.3333, 0.1735], ["C", 0.8333, 0.6667, 0.1735], ["C", 0.8333, 0.1667, 0.1735], ["Si", 1.0, 0.5, 0.2136], ["Si", 0.1667, 0.8333, 0.2136], ["Si", 0.0, 0.0, 0.2136], ["Si", 0.1667, 0.3333, 0.2136], ["Si", 0.3333, 0.6667, 0.2136], ["Si", 0.3333, 0.1667, 0.2136], ["Si", 0.5, 0.5, 0.2136], ["Si", 0.6667, 0.8333, 0.2136], ["Si", 0.5, 1.0, 0.2136], ["Si", 0.6667, 0.3333, 0.2136], ["Si", 0.8333, 0.6667, 0.2136], ["Si", 0.8333, 0.1667, 0.2136], ["C", 0.1667, 0.6667, 0.227], ["C", 0.3333, 0.0, 0.227], ["C", 0.1667, 0.1667, 0.227], ["C", 0.3333, 0.5, 0.227], ["C", 0.5, 0.8333, 0.227], ["C", 0.5, 0.3333, 0.227], ["C", 0.6667, 0.6667, 0.227], ["C", 0.8333, 0.0, 0.227], ["C", 0.6667, 0.1667, 0.227], ["C", 0.8333, 0.5, 0.227], ["C", 0.0, 0.8333, 0.227], ["C", 0.0, 0.3333, 0.227], ["H", 0.1667, 0.6667, 0.2497], ["H", 0.3333, 0.0, 0.2497], ["H", 0.1667, 0.1667, 0.2497], ["H", 0.3333, 0.5, 0.2497], ["H", 0.5, 0.8333, 0.2497], ["H", 0.5, 0.3333, 0.2497], ["H", 0.6667, 0.6667, 0.2497], ["H", 0.8333, 0.0, 0.2497], ["H", 0.6667, 0.1667, 0.2497], ["H", 0.8333, 0.5, 0.2497], ["H", 0.0, 0.8333, 0.2497], ["H", 0.0, 0.3333, 0.2497], ["Si", 0.2672, 0.8929, 0.7507], ["O", 0.3038, 0.8101, 0.7767], ["Si", 0.0648, 0.1003, 0.8883], ["O", 0.3741, 0.3514, 0.8209], ["O", 0.3183, 0.3567, 0.6596], ["O", 0.8106, 0.9687, 0.6637], ["Si", 0.7061, 0.2167, 0.6898], ["Si", 0.2087, 0.7702, 0.8069], ["O", 0.6792, 0.8778, 0.7654], ["O", 0.7165, 0.3464, 0.903], ["O", 0.7409, 0.6047, 0.9143], ["O", 0.3059, 0.6076, 0.7165], ["O", 0.3224, 0.1027, 0.8421], ["O", 0.7527, 0.0241, 0.9204], ["O", 0.8828, 0.5189, 0.8147], ["Si", 0.3472, 0.9748, 0.8526], ["O", 0.9077, 0.9723, 0.8763], ["O", 0.5085, 0.0449, 0.8651], ["Si", 0.0873, 0.8468, 0.6479], ["O", 0.16, 0.204, 0.8618], ["O", 0.0261, 0.761, 0.917], ["Si", 0.7513, 0.9663, 0.6963], ["O", 0.8919, 0.6129, 0.7106], ["O", 0.992, 0.4813, 0.86], ["O", 0.4766, 0.9808, 0.9658], ["O", 0.3914, 0.5829, 0.9204], ["O", 0.0372, 0.4752, 0.7329], ["Si", 0.5777, 0.1858, 0.6363], ["Si", 0.4425, 0.1773, 0.728], ["Si", 0.6603, 0.1118, 0.8479], ["O", 0.0221, 0.1614, 0.9168], ["Dy", 0.853, 0.224, 0.7942], ["O", 0.4431, 0.5187, 0.7729], ["O", 0.6867, 0.3146, 0.6147], ["Si", 0.8719, 0.7328, 0.9315], ["Si", 0.8466, 0.9668, 0.7555], ["O", 0.3101, 0.6974, 0.6162], ["O", 0.1664, 0.3539, 0.6175], ["Si", 0.7598, 0.9671, 0.8874], ["O", 0.5277, 0.6378, 0.8223], ["O", 0.9125, 0.7821, 0.6518], ["O", 0.6136, 0.115, 0.6629], ["O", 0.2041, 0.991, 0.7643], ["Dy", 0.1114, 0.1117, 0.696], ["Si", 0.0852, 0.9556, 0.789], ["O", 0.8247, 0.1365, 0.6167], ["O", 0.1613, 0.0344, 0.9005], ["O", 0.1291, 0.096, 0.8088], ["O", 0.6063, 0.8164, 0.8866], ["O", 0.5132, 0.2832, 0.6523], ["O", 0.9941, 0.4885, 0.9637], ["O", 0.1466, 0.7643, 0.7322], ["O", 0.979, 0.0066, 0.6155], ["O", 0.0233, 0.5258, 0.6163], ["Dy", 0.4509, 0.6253, 0.6849], ["O", 0.9219, 0.1348, 0.7621], ["O", 0.9122, 0.5974, 0.7641], ["O", 0.8601, 0.8767, 0.9278], ["O", 0.1429, 0.8595, 0.6147], ["Si", 0.7553, 0.7128, 0.6364], ["O", 0.351, 0.6608, 0.9667], ["O", 0.7676, 0.5303, 0.8629], ["Dy", 0.459, 0.579, 0.8735], ["O", 0.3218, 0.1871, 0.6147], ["Si", 0.1638, 0.6252, 0.6363], ["Si", 0.1714, 0.8906, 0.9034], ["O", 0.7699, 0.0999, 0.8691], ["O", 0.4845, 0.5041, 0.9656], ["O", 0.4485, 0.2917, 0.7522], ["Si", 0.5007, 0.496, 0.8038], ["O", 0.856, 0.6836, 0.9645], ["O", 0.6551, 0.0285, 0.8182], ["O", 0.1346, 0.7267, 0.6575], ["O", 0.2533, 0.5161, 0.8579], ["O", 0.0313, 0.1903, 0.6556], ["O", 0.6621, 0.8444, 0.9662], ["O", 0.1864, 0.851, 0.9678], ["O", 0.22, 0.8578, 0.873], ["O", 0.4182, 0.0179, 0.7376], ["O", 0.1543, 0.9924, 0.6654], ["O", 0.787, 0.6216, 0.6126], ["O", 0.2312, 0.359, 0.7402], ["Si", 0.1154, 0.4779, 0.839], ["O", 0.6416, 0.62, 0.661], ["Si", 0.6758, 0.4644, 0.8928], ["O", 0.3499, 0.8756, 0.8265], ["O", 0.6003, 0.25, 0.7114], ["Si", 0.4064, 0.4175, 0.7441], ["Dy", 0.8341, 0.3235, 0.9369], ["O", 0.2034, 0.3729, 0.964], ["Si", 0.331, 0.9875, 0.9551], ["O", 0.6948, 0.8063, 0.6172], ["Dy", 0.6972, 0.4881, 0.6907], ["Si", 0.3497, 0.5154, 0.9519], ["Si", 0.1637, 0.3592, 0.6545], ["Si", 0.4079, 0.3266, 0.6351], ["O", 0.7425, 0.3218, 0.7751], ["O", 0.5939, 0.8344, 0.6984], ["O", 0.1681, 0.611, 0.8149], ["O", 0.9323, 0.8987, 0.7732], ["Si", 0.1699, 0.451, 0.7211], ["O", 0.2064, 0.5301, 0.657], ["O", 0.0385, 0.3332, 0.8205], ["O", 0.5046, 0.4981, 0.716], ["O", 0.484, 0.4717, 0.6153], ["O", 0.6789, 0.3178, 0.9648], ["O", 0.3413, 0.1375, 0.9651], ["Si", 0.2456, 0.196, 0.8333], ["Dy", 0.5235, 0.8133, 0.7969], ["Si", 0.7881, 0.4806, 0.7857], ["O", 0.8566, 0.1515, 0.9638], ["O", 0.8686, 0.9575, 0.7194], ["Si", 0.901, 0.0414, 0.9413], ["O", 0.0945, 0.8279, 0.8073], ["O", 0.13, 0.3454, 0.6927], ["Si", 0.901, 0.0682, 0.6366], ["O", 0.4907, 0.0434, 0.6159], ["O", 0.004, 0.0275, 0.9663], ["O", 0.5125, 0.4212, 0.8854], ["O", 0.8075, 0.3727, 0.6773], ["O", 0.7699, 0.1236, 0.7045], ["Dy", 0.5237, 0.8291, 0.9333], ["O", 0.6488, 0.4969, 0.7956], ["Si", 0.8413, 0.4535, 0.8462], ["O", 0.7295, 0.2799, 0.8394], ["O", 0.3217, 0.9421, 0.9221], ["O", 0.3153, 0.1595, 0.7081], ["Si", 0.9946, 0.6065, 0.7341]]}, "definitions": "The barrier for holes is the channel's valence edge less the insulator's, and that for electrons is the insulator's conduction edge less the channel's. By our own rule, the glass's valence edge passes over one filled level for every 20 anions, which in oxides usually puts it 0.2 to 0.7 eV under the highest, and with nitrogen can put it further. Its conduction edge passes over up to as many empty levels that are spread over fewer than ten atoms.", "run_times": ["r²SCAN and HSE06 on the channel's crystal in our DFT code (8 atoms): 8 s on 16 vCPUs (Intel Xeon).", "melt, quench and vibrations of the glass with PET-MAD, 6 runs (116 atoms): 1,888 to 2,020 s each on 4 vCPUs (AMD EPYC).", "r²SCAN relaxation of the glass in our DFT code, 6 runs (116 atoms): 242 to 491 s each on 16 vCPUs (AMD EPYC, Intel Xeon).", "levels of the glass in our DFT code, once with HSE06 and twice with dielectric-dependent PBE0, 6 runs (116 atoms): 271 to 498 s each on 16 vCPUs (AMD EPYC, Intel Xeon).", "melt and quench of the insulator on the channel with PET-MAD, 10 runs (296 atoms): 737 to 2,373 s each on 16 vCPUs (AMD EPYC, Intel Xeon).", "r²SCAN relaxation of the stack in our DFT code, 10 runs (392 atoms): 191 to 726 s each on 16 vCPUs (AMD EPYC, Intel Xeon)."]}